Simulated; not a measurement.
{"series": "dissociative adsorption, as the crystal changes (reaction: SiH₃CH₃(g) → SiH₂CH₃* + H*; face: (110); cover of the other sites: H; site: two bonded surface atoms)", "what_changes": "the crystal", "about": "These values are gathered from the members' own records, and the series may have further members that aren't given here. A pair of members is compared in the methods that have both. The methods disagree on it if two put it in opposite orders, each by more than any stated margin, and it's otherwise too close to tell if one is within that margin. Signs are counted likewise. A percentage is null where the mean size is within the margin. Agreement between methods doesn't show that they're right.", "quantities": [{"quantity": "the barrier from the lowest earlier minimum on the surface to the saddle, in eV", "methods_and_checks": ["Plane-wave PAW DFT on slabs in the DFT code, with no zero-point terms. A learned potential proposed the structures, r²SCAN+rVV10 converged them, and any other method is a single point on those. This sort of step missed our check against measurements. Against 3 measured activation energies of hydrides' and HCl's sticking on Si(001) and Ge(001), with zero-point terms added and the lowest of our mechanisms for each, r²SCAN+rVV10 was off by 0.33 eV on average (98% of their mean size), and too low in each. On the same structures the error was 0.26 eV (77%) in HSE06-D3(BJ), 0.21 eV (62%) in rev-vdW-DF2, 0.19 eV (57%) in RPBE. An apparent activation energy of sticking is only a rough measure of the saddle's energy from the gas. RPBE has no dispersion term, so can put a state that dispersion binds, as it does a large adsorbed molecule, far too high. The methods' agreement is therefore also counted without it. A value “on a cluster” is a hybrid's on the slab, corrected to the named method on a cluster that is cut from it, and so isn't independent of that hybrid's."], "members": [{"member": "Ge, at two bonded surface atoms (bare Ge and bare Ge)", "r²SCAN+rVV10": 0.72, "CCSD(T) on a cluster": 0.87, "HSE06-D3(BJ)": 0.79, "rev-vdW-DF2": 0.86, "RPBE": 0.85, "ωB97M-V on a cluster": 0.9}, {"member": "Si, at two bonded surface atoms (bare Si and bare Si)", "r²SCAN+rVV10": 0.36, "CCSD(T) on a cluster": 0.47, "HSE06-D3(BJ)": 0.37, "rev-vdW-DF2": 0.42, "RPBE": 0.37, "ωB97M-V on a cluster": 0.48}], "agreement": {"margin": 0.03, "all methods but CCSD(T) on a cluster and RPBE and ωB97M-V on a cluster": {"on_each_member's_sign": {"agree": 2, "disagree": 0}, "on_each_pair's_order": {"agree": 1, "disagree": 0}}, "all methods": {"on_each_member's_sign": {"agree": 2, "disagree": 0}, "on_each_pair's_order": {"agree": 1, "disagree": 0}}, "HSE06-D3(BJ) against r²SCAN+rVV10": {"on_each_member's_sign": {"agree": 2, "disagree": 0}, "on_each_pair's_order": {"agree": 1, "disagree": 0}, "mean_difference": 0.04, "mean_absolute_difference_as_percent_of_the_mean_size": 7.4, "mean_absolute_difference_in_changes_between_members_as_percent_of_their_mean_size": 16.7}, "rev-vdW-DF2 against r²SCAN+rVV10": {"on_each_member's_sign": {"agree": 2, "disagree": 0}, "on_each_pair's_order": {"agree": 1, "disagree": 0}, "mean_difference": 0.1, "mean_absolute_difference_as_percent_of_the_mean_size": 18.5, "mean_absolute_difference_in_changes_between_members_as_percent_of_their_mean_size": 22.2}, "CCSD(T) on a cluster against r²SCAN+rVV10": {"on_each_member's_sign": {"agree": 2, "disagree": 0}, "on_each_pair's_order": {"agree": 1, "disagree": 0}, "mean_difference": 0.13, "mean_absolute_difference_as_percent_of_the_mean_size": 24.1, "mean_absolute_difference_in_changes_between_members_as_percent_of_their_mean_size": 11.1}, "RPBE against r²SCAN+rVV10": {"on_each_member's_sign": {"agree": 2, "disagree": 0}, "on_each_pair's_order": {"agree": 1, "disagree": 0}, "mean_difference": 0.07, "mean_absolute_difference_as_percent_of_the_mean_size": 13.0, "mean_absolute_difference_in_changes_between_members_as_percent_of_their_mean_size": 33.3}, "ωB97M-V on a cluster against r²SCAN+rVV10": {"on_each_member's_sign": {"agree": 2, "disagree": 0}, "on_each_pair's_order": {"agree": 1, "disagree": 0}, "mean_difference": 0.15, "mean_absolute_difference_as_percent_of_the_mean_size": 27.8, "mean_absolute_difference_in_changes_between_members_as_percent_of_their_mean_size": 16.7}}}, {"quantity": "the largest rise on the whole way from the reactants to the products, any desorption included, in eV", "methods_and_checks": ["Plane-wave PAW DFT on slabs in the DFT code, with no zero-point terms. A learned potential proposed the structures, r²SCAN+rVV10 converged them, and any other method is a single point on those. This sort of step missed our check against measurements. Against 3 measured activation energies of hydrides' and HCl's sticking on Si(001) and Ge(001), with zero-point terms added and the lowest of our mechanisms for each, r²SCAN+rVV10 was off by 0.33 eV on average (98% of their mean size), and too low in each. On the same structures the error was 0.26 eV (77%) in HSE06-D3(BJ), 0.21 eV (62%) in rev-vdW-DF2, 0.19 eV (57%) in RPBE. An apparent activation energy of sticking is only a rough measure of the saddle's energy from the gas. RPBE has no dispersion term, so can put a state that dispersion binds, as it does a large adsorbed molecule, far too high. The methods' agreement is therefore also counted without it. A value “on a cluster” is a hybrid's on the slab, corrected to the named method on a cluster that is cut from it, and so isn't independent of that hybrid's."], "members": [{"member": "Ge, at two bonded surface atoms (bare Ge and bare Ge)", "r²SCAN+rVV10": 0.72, "CCSD(T) on a cluster": 0.87, "HSE06-D3(BJ)": 0.79, "rev-vdW-DF2": 0.86, "RPBE": 1.03, "ωB97M-V on a cluster": 0.9}, {"member": "Si, at two bonded surface atoms (bare Si and bare Si)", "r²SCAN+rVV10": 0.36, "CCSD(T) on a cluster": 0.47, "HSE06-D3(BJ)": 0.37, "rev-vdW-DF2": 0.42, "RPBE": 0.47, "ωB97M-V on a cluster": 0.48}], "agreement": {"margin": 0.03, "all methods but CCSD(T) on a cluster and RPBE and ωB97M-V on a cluster": {"on_each_member's_sign": {"agree": 2, "disagree": 0}, "on_each_pair's_order": {"agree": 1, "disagree": 0}}, "all methods": {"on_each_member's_sign": {"agree": 2, "disagree": 0}, "on_each_pair's_order": {"agree": 1, "disagree": 0}}, "HSE06-D3(BJ) against r²SCAN+rVV10": {"on_each_member's_sign": {"agree": 2, "disagree": 0}, "on_each_pair's_order": {"agree": 1, "disagree": 0}, "mean_difference": 0.04, "mean_absolute_difference_as_percent_of_the_mean_size": 7.4, "mean_absolute_difference_in_changes_between_members_as_percent_of_their_mean_size": 16.7}, "rev-vdW-DF2 against r²SCAN+rVV10": {"on_each_member's_sign": {"agree": 2, "disagree": 0}, "on_each_pair's_order": {"agree": 1, "disagree": 0}, "mean_difference": 0.1, "mean_absolute_difference_as_percent_of_the_mean_size": 18.5, "mean_absolute_difference_in_changes_between_members_as_percent_of_their_mean_size": 22.2}, "CCSD(T) on a cluster against r²SCAN+rVV10": {"on_each_member's_sign": {"agree": 2, "disagree": 0}, "on_each_pair's_order": {"agree": 1, "disagree": 0}, "mean_difference": 0.13, "mean_absolute_difference_as_percent_of_the_mean_size": 24.1, "mean_absolute_difference_in_changes_between_members_as_percent_of_their_mean_size": 11.1}, "RPBE against r²SCAN+rVV10": {"on_each_member's_sign": {"agree": 2, "disagree": 0}, "on_each_pair's_order": {"agree": 1, "disagree": 0}, "mean_difference": 0.21, "mean_absolute_difference_as_percent_of_the_mean_size": 38.9, "mean_absolute_difference_in_changes_between_members_as_percent_of_their_mean_size": 55.6}, "ωB97M-V on a cluster against r²SCAN+rVV10": {"on_each_member's_sign": {"agree": 2, "disagree": 0}, "on_each_pair's_order": {"agree": 1, "disagree": 0}, "mean_difference": 0.15, "mean_absolute_difference_as_percent_of_the_mean_size": 27.8, "mean_absolute_difference_in_changes_between_members_as_percent_of_their_mean_size": 16.7}}}, {"quantity": "the saddle's energy from the gas, in eV", "methods_and_checks": ["Plane-wave PAW DFT on slabs in the DFT code, with no zero-point terms. A learned potential proposed the structures, r²SCAN+rVV10 converged them, and any other method is a single point on those. This sort of step missed our check against measurements. Against 3 measured activation energies of hydrides' and HCl's sticking on Si(001) and Ge(001), with zero-point terms added and the lowest of our mechanisms for each, r²SCAN+rVV10 was off by 0.33 eV on average (98% of their mean size), and too low in each. On the same structures the error was 0.26 eV (77%) in HSE06-D3(BJ), 0.21 eV (62%) in rev-vdW-DF2, 0.19 eV (57%) in RPBE. An apparent activation energy of sticking is only a rough measure of the saddle's energy from the gas. RPBE has no dispersion term, so can put a state that dispersion binds, as it does a large adsorbed molecule, far too high. The methods' agreement is therefore also counted without it. A value “on a cluster” is a hybrid's on the slab, corrected to the named method on a cluster that is cut from it, and so isn't independent of that hybrid's."], "members": [{"member": "Ge, at two bonded surface atoms (bare Ge and bare Ge)", "r²SCAN+rVV10": 0.31, "CCSD(T) on a cluster": 0.43, "HSE06-D3(BJ)": 0.24, "rev-vdW-DF2": 0.51, "RPBE": 1.03, "ωB97M-V on a cluster": 0.41}, {"member": "Si, at two bonded surface atoms (bare Si and bare Si)", "r²SCAN+rVV10": -0.15, "CCSD(T) on a cluster": 0.01, "HSE06-D3(BJ)": -0.24, "rev-vdW-DF2": -0.04, "RPBE": 0.47, "ωB97M-V on a cluster": -0.07}], "agreement": {"margin": 0.03, "all methods but CCSD(T) on a cluster and RPBE and ωB97M-V on a cluster": {"on_each_member's_sign": {"agree": 2, "disagree": 0}, "on_each_pair's_order": {"agree": 1, "disagree": 0}}, "all methods": {"on_each_member's_sign": {"agree": 1, "disagree": 1}, "on_each_pair's_order": {"agree": 1, "disagree": 0}}, "HSE06-D3(BJ) against r²SCAN+rVV10": {"on_each_member's_sign": {"agree": 2, "disagree": 0}, "on_each_pair's_order": {"agree": 1, "disagree": 0}, "mean_difference": -0.08, "mean_absolute_difference_as_percent_of_the_mean_size": 34.8, "mean_absolute_difference_in_changes_between_members_as_percent_of_their_mean_size": 4.3}, "rev-vdW-DF2 against r²SCAN+rVV10": {"on_each_member's_sign": {"agree": 2, "disagree": 0}, "on_each_pair's_order": {"agree": 1, "disagree": 0}, "mean_difference": 0.155, "mean_absolute_difference_as_percent_of_the_mean_size": 67.4, "mean_absolute_difference_in_changes_between_members_as_percent_of_their_mean_size": 19.6}, "CCSD(T) on a cluster against r²SCAN+rVV10": {"on_each_member's_sign": {"agree": 1, "disagree": 0, "too_close_to_tell": 1}, "on_each_pair's_order": {"agree": 1, "disagree": 0}, "mean_difference": 0.14, "mean_absolute_difference_as_percent_of_the_mean_size": 60.9, "mean_absolute_difference_in_changes_between_members_as_percent_of_their_mean_size": 8.7}, "RPBE against r²SCAN+rVV10": {"on_each_member's_sign": {"agree": 1, "disagree": 1}, "on_each_pair's_order": {"agree": 1, "disagree": 0}, "mean_difference": 0.67, "mean_absolute_difference_as_percent_of_the_mean_size": 291.3, "mean_absolute_difference_in_changes_between_members_as_percent_of_their_mean_size": 21.7}, "ωB97M-V on a cluster against r²SCAN+rVV10": {"on_each_member's_sign": {"agree": 2, "disagree": 0}, "on_each_pair's_order": {"agree": 1, "disagree": 0}, "mean_difference": 0.09, "mean_absolute_difference_as_percent_of_the_mean_size": 39.1, "mean_absolute_difference_in_changes_between_members_as_percent_of_their_mean_size": 4.3}}}, {"quantity": "the adsorption energy, in eV", "methods_and_checks": ["Plane-wave PAW DFT on slabs in the DFT code, with no zero-point terms. A learned potential proposed the structures, r²SCAN+rVV10 converged them, and any other method is a single point on those. This sort of step missed our check against measurements. Against 3 measured activation energies of hydrides' and HCl's sticking on Si(001) and Ge(001), with zero-point terms added and the lowest of our mechanisms for each, r²SCAN+rVV10 was off by 0.33 eV on average (98% of their mean size), and too low in each. On the same structures the error was 0.26 eV (77%) in HSE06-D3(BJ), 0.21 eV (62%) in rev-vdW-DF2, 0.19 eV (57%) in RPBE. An apparent activation energy of sticking is only a rough measure of the saddle's energy from the gas. RPBE has no dispersion term, so can put a state that dispersion binds, as it does a large adsorbed molecule, far too high. The methods' agreement is therefore also counted without it. A value “on a cluster” is a hybrid's on the slab, corrected to the named method on a cluster that is cut from it, and so isn't independent of that hybrid's."], "members": [{"member": "Ge, at two bonded surface atoms (bare Ge and bare Ge)", "r²SCAN+rVV10": -0.41, "CCSD(T) on a cluster": -0.44, "HSE06-D3(BJ)": -0.55, "rev-vdW-DF2": -0.35, "RPBE": 0.18, "ωB97M-V on a cluster": -0.49}, {"member": "Si, at two bonded surface atoms (bare Si and bare Si)", "r²SCAN+rVV10": -0.51, "CCSD(T) on a cluster": -0.47, "HSE06-D3(BJ)": -0.61, "rev-vdW-DF2": -0.46, "RPBE": 0.1, "ωB97M-V on a cluster": -0.55}], "agreement": {"margin": 0.03, "all methods but CCSD(T) on a cluster and RPBE and ωB97M-V on a cluster": {"on_each_member's_sign": {"agree": 2, "disagree": 0}, "on_each_pair's_order": {"agree": 1, "disagree": 0}}, "all methods": {"on_each_member's_sign": {"agree": 0, "disagree": 2}, "on_each_pair's_order": {"agree": 0, "disagree": 0, "too_close_to_tell": 1}}, "HSE06-D3(BJ) against r²SCAN+rVV10": {"on_each_member's_sign": {"agree": 2, "disagree": 0}, "on_each_pair's_order": {"agree": 1, "disagree": 0}, "mean_difference": -0.12, "mean_absolute_difference_as_percent_of_the_mean_size": 26.1, "mean_absolute_difference_in_changes_between_members_as_percent_of_their_mean_size": 40.0}, "rev-vdW-DF2 against r²SCAN+rVV10": {"on_each_member's_sign": {"agree": 2, "disagree": 0}, "on_each_pair's_order": {"agree": 1, "disagree": 0}, "mean_difference": 0.055, "mean_absolute_difference_as_percent_of_the_mean_size": 12.0, "mean_absolute_difference_in_changes_between_members_as_percent_of_their_mean_size": 10.0}, "CCSD(T) on a cluster against r²SCAN+rVV10": {"on_each_member's_sign": {"agree": 2, "disagree": 0}, "on_each_pair's_order": {"agree": 0, "disagree": 0, "too_close_to_tell": 1}, "mean_difference": 0.005, "mean_absolute_difference_as_percent_of_the_mean_size": 7.6, "mean_absolute_difference_in_changes_between_members_as_percent_of_their_mean_size": 70.0}, "RPBE against r²SCAN+rVV10": {"on_each_member's_sign": {"agree": 0, "disagree": 2}, "on_each_pair's_order": {"agree": 1, "disagree": 0}, "mean_difference": 0.6, "mean_absolute_difference_as_percent_of_the_mean_size": 130.4, "mean_absolute_difference_in_changes_between_members_as_percent_of_their_mean_size": 20.0}, "ωB97M-V on a cluster against r²SCAN+rVV10": {"on_each_member's_sign": {"agree": 2, "disagree": 0}, "on_each_pair's_order": {"agree": 1, "disagree": 0}, "mean_difference": -0.06, "mean_absolute_difference_as_percent_of_the_mean_size": 13.0, "mean_absolute_difference_in_changes_between_members_as_percent_of_their_mean_size": 40.0}}}, {"quantity": "the reaction energy, in eV", "methods_and_checks": ["Plane-wave PAW DFT on slabs in the DFT code, with no zero-point terms. A learned potential proposed the structures, r²SCAN+rVV10 converged them, and any other method is a single point on those. This sort of step missed our check against measurements. Against 3 measured activation energies of hydrides' and HCl's sticking on Si(001) and Ge(001), with zero-point terms added and the lowest of our mechanisms for each, r²SCAN+rVV10 was off by 0.33 eV on average (98% of their mean size), and too low in each. On the same structures the error was 0.26 eV (77%) in HSE06-D3(BJ), 0.21 eV (62%) in rev-vdW-DF2, 0.19 eV (57%) in RPBE. An apparent activation energy of sticking is only a rough measure of the saddle's energy from the gas. RPBE has no dispersion term, so can put a state that dispersion binds, as it does a large adsorbed molecule, far too high. The methods' agreement is therefore also counted without it. A value “on a cluster” is a hybrid's on the slab, corrected to the named method on a cluster that is cut from it, and so isn't independent of that hybrid's."], "members": [{"member": "Ge, at two bonded surface atoms (bare Ge and bare Ge)", "r²SCAN+rVV10": -1.67, "CCSD(T) on a cluster": -1.78, "HSE06-D3(BJ)": -1.82, "rev-vdW-DF2": -1.25, "RPBE": -0.73, "ωB97M-V on a cluster": -1.76}, {"member": "Si, at two bonded surface atoms (bare Si and bare Si)", "r²SCAN+rVV10": -2.4, "CCSD(T) on a cluster": -2.41, "HSE06-D3(BJ)": -2.5, "rev-vdW-DF2": -2.18, "RPBE": -1.63, "ωB97M-V on a cluster": -2.41}], "agreement": {"margin": 0.03, "all methods but CCSD(T) on a cluster and RPBE and ωB97M-V on a cluster": {"on_each_member's_sign": {"agree": 2, "disagree": 0}, "on_each_pair's_order": {"agree": 1, "disagree": 0}}, "all methods": {"on_each_member's_sign": {"agree": 2, "disagree": 0}, "on_each_pair's_order": {"agree": 1, "disagree": 0}}, "HSE06-D3(BJ) against r²SCAN+rVV10": {"on_each_member's_sign": {"agree": 2, "disagree": 0}, "on_each_pair's_order": {"agree": 1, "disagree": 0}, "mean_difference": -0.125, "mean_absolute_difference_as_percent_of_the_mean_size": 6.1, "mean_absolute_difference_in_changes_between_members_as_percent_of_their_mean_size": 6.8}, "rev-vdW-DF2 against r²SCAN+rVV10": {"on_each_member's_sign": {"agree": 2, "disagree": 0}, "on_each_pair's_order": {"agree": 1, "disagree": 0}, "mean_difference": 0.32, "mean_absolute_difference_as_percent_of_the_mean_size": 15.7, "mean_absolute_difference_in_changes_between_members_as_percent_of_their_mean_size": 27.4}, "CCSD(T) on a cluster against r²SCAN+rVV10": {"on_each_member's_sign": {"agree": 2, "disagree": 0}, "on_each_pair's_order": {"agree": 1, "disagree": 0}, "mean_difference": -0.06, "mean_absolute_difference_as_percent_of_the_mean_size": 2.9, "mean_absolute_difference_in_changes_between_members_as_percent_of_their_mean_size": 13.7}, "RPBE against r²SCAN+rVV10": {"on_each_member's_sign": {"agree": 2, "disagree": 0}, "on_each_pair's_order": {"agree": 1, "disagree": 0}, "mean_difference": 0.855, "mean_absolute_difference_as_percent_of_the_mean_size": 42.0, "mean_absolute_difference_in_changes_between_members_as_percent_of_their_mean_size": 23.3}, "ωB97M-V on a cluster against r²SCAN+rVV10": {"on_each_member's_sign": {"agree": 2, "disagree": 0}, "on_each_pair's_order": {"agree": 1, "disagree": 0}, "mean_difference": -0.05, "mean_absolute_difference_as_percent_of_the_mean_size": 2.5, "mean_absolute_difference_in_changes_between_members_as_percent_of_their_mean_size": 11.0}}}]}